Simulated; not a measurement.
{"formula": "KH2PO4", "space_group": "Cc", "property": "electric field gradients and quadrupole couplings", "method": {"name": "r²SCAN", "program": "dft", "known_error": "In our tests on 74 crystals, 83 quadrupole couplings of various elements lay typically 10% from the measured ones, and within 25% four times in five, though small ones can be far off."}, "notes": ["The gradients are for atoms at rest. Vzz is the tensor's principal value of largest size. A coupling is the size of eQVzz/h, for the isotope's tabulated quadrupole moment Q (Stone, IAEA, INDC(NDS)-0833, 2021). A site's number counts its element's sites in the structure's order.", "Our tests had no ²H. Where water or a CH₃, NH₃ or NH₄ group turns, a measured coupling is an average, and can be far smaller.", "The remaining notes are on the crystal's structure and ground state.", "A real form can lie above another if it is made at high pressure or temperature. DFT can also misrank two forms, as r²SCAN puts rutile above anatase, and hcp Co above bcc.", "The gap in r²SCAN is typically 20 to 30% too narrow, by our tests."], "caution": "Some of these results are doubtful; see the notes after them.", "structure": {"cell": {"a": 12.361, "b": 8.972, "c": 14.081, "beta": 91.83}, "sites": [["K", "4a", 0, 0.1073, 0], ["K", "4a", 0.0032, 0.3934, 0.4785], ["K", "4a", 0.2346, 0.3731, 0.2387], ["K", "4a", 0.2353, 0.1131, 0.7292], ["H", "4a", 0.1099, 0.1159, 0.3555], ["H", "4a", 0.122, 0.3517, 0.8678], ["H", "4a", 0.2407, 0.3862, 0.5598], ["H", "4a", 0.2603, 0.1251, 0.0385], ["H", "4a", 0.3634, 0.1361, 0.3754], ["H", "4a", 0.3728, 0.357, 0.8514], ["H", "4a", 0.4852, 0.3326, 0.18], ["H", "4a", 0.4962, 0.1252, 0.6646], ["P", "4a", 0.2474, 0.3597, 0.9833], ["P", "4a", 0.2477, 0.1625, 0.4916], ["P", "4a", 0.478, 0.0976, 0.2315], ["P", "4a", 0.4879, 0.3871, 0.7376], ["O", "4a", 0.0254, 0.2668, 0.6746], ["O", "4a", 0.0482, 0.2227, 0.1774], ["O", "4a", 0.0619, 0.4573, 0.8041], ["O", "4a", 0.0674, 0.0392, 0.3151], ["O", "4a", 0.1646, 0.2793, 0.9117], ["O", "4a", 0.1721, 0.2264, 0.4152], ["O", "4a", 0.1888, 0.4621, 0.0495], ["O", "4a", 0.2063, 0.0243, 0.5402], ["O", "4a", 0.2732, 0.2824, 0.571], ["O", "4a", 0.3013, 0.2247, 0.0381], ["O", "4a", 0.3341, 0.4399, 0.929], ["O", "4a", 0.3621, 0.1293, 0.4486], ["O", "4a", 0.37, 0.1401, 0.2719], ["O", "4a", 0.4029, 0.2951, 0.795], ["O", "4a", 0.435, 0.4854, 0.1838], ["O", "4a", 0.4576, 0.0256, 0.6534]], "relaxed_in": "r²SCAN", "starting_structure": "a calculated one from the Materials Project"}, "values": {"sites": {"K1": {"Vzz_1e21_V_per_m2": 1.66, "asymmetry": 0.86, "Vzz_axis": "at 77° to its shortest bond (to O)", "isotope": "39K", "quadrupole_coupling_size_MHz": 2.43, "highest_NQR_line_MHz": 1.35}, "K2": {"Vzz_1e21_V_per_m2": -1.94, "asymmetry": 0.33, "Vzz_axis": "at 18° to its shortest bond (to O)", "isotope": "39K", "quadrupole_coupling_size_MHz": 2.83, "highest_NQR_line_MHz": 1.44}, "K3": {"Vzz_1e21_V_per_m2": 1.67, "asymmetry": 0.99, "isotope": "39K", "quadrupole_coupling_size_MHz": 2.43, "highest_NQR_line_MHz": 1.4}, "K4": {"Vzz_1e21_V_per_m2": -1.06, "asymmetry": 0.68, "Vzz_axis": "towards a neighbouring O", "isotope": "39K", "quadrupole_coupling_size_MHz": 1.55, "highest_NQR_line_MHz": 0.831}, "H1": {"Vzz_1e21_V_per_m2": 1.96, "asymmetry": 0.15, "isotope": "2H", "quadrupole_coupling_size_MHz": 0.135, "highest_NQR_line_MHz": 0.107}, "H2": {"Vzz_1e21_V_per_m2": 1.9, "asymmetry": 0.15, "isotope": "2H", "quadrupole_coupling_size_MHz": 0.131, "highest_NQR_line_MHz": 0.103}, "H3": {"Vzz_1e21_V_per_m2": 2.04, "asymmetry": 0.11, "isotope": "2H", "quadrupole_coupling_size_MHz": 0.141, "highest_NQR_line_MHz": 0.109}, "H4": {"Vzz_1e21_V_per_m2": 1.98, "asymmetry": 0.12, "isotope": "2H", "quadrupole_coupling_size_MHz": 0.137, "highest_NQR_line_MHz": 0.107}, "H5": {"Vzz_1e21_V_per_m2": 1.82, "asymmetry": 0.17, "isotope": "2H", "quadrupole_coupling_size_MHz": 0.126, "highest_NQR_line_MHz": 0.1}, "H6": {"Vzz_1e21_V_per_m2": 1.52, "asymmetry": 0.22, "isotope": "2H", "quadrupole_coupling_size_MHz": 0.105, "highest_NQR_line_MHz": 0.084}, "H7": {"Vzz_1e21_V_per_m2": 2.02, "asymmetry": 0.12, "isotope": "2H", "quadrupole_coupling_size_MHz": 0.14, "highest_NQR_line_MHz": 0.109}, "H8": {"Vzz_1e21_V_per_m2": 2.09, "asymmetry": 0.11, "isotope": "2H", "quadrupole_coupling_size_MHz": 0.144, "highest_NQR_line_MHz": 0.112}, "P1": {"Vzz_1e21_V_per_m2": -3.67, "asymmetry": 0.99}, "P2": {"Vzz_1e21_V_per_m2": -3.58, "asymmetry": 0.51}, "P3": {"Vzz_1e21_V_per_m2": -3.15, "asymmetry": 0.54}, "P4": {"Vzz_1e21_V_per_m2": -4.11, "asymmetry": 0.96}, "O1": {"Vzz_1e21_V_per_m2": 11.2, "asymmetry": 0.7, "isotope": "17O", "quadrupole_coupling_size_MHz": 6.91, "highest_NQR_line_MHz": 1.92}, "O2": {"Vzz_1e21_V_per_m2": 7.98, "asymmetry": 0.29, "isotope": "17O", "quadrupole_coupling_size_MHz": 4.94, "highest_NQR_line_MHz": 1.46}, "O3": {"Vzz_1e21_V_per_m2": 8.28, "asymmetry": 0.24, "isotope": "17O", "quadrupole_coupling_size_MHz": 5.13, "highest_NQR_line_MHz": 1.52}, "O4": {"Vzz_1e21_V_per_m2": 10.5, "asymmetry": 0.77, "isotope": "17O", "quadrupole_coupling_size_MHz": 6.51, "highest_NQR_line_MHz": 1.79}, "O5": {"Vzz_1e21_V_per_m2": 10.6, "asymmetry": 0.81, "isotope": "17O", "quadrupole_coupling_size_MHz": 6.58, "highest_NQR_line_MHz": 1.8}, "O6": {"Vzz_1e21_V_per_m2": 8.08, "asymmetry": 0.25, "isotope": "17O", "quadrupole_coupling_size_MHz": 5.0, "highest_NQR_line_MHz": 1.48}, "O7": {"Vzz_1e21_V_per_m2": 8.01, "asymmetry": 0.14, "isotope": "17O", "quadrupole_coupling_size_MHz": 4.96, "highest_NQR_line_MHz": 1.48}, "O8": {"Vzz_1e21_V_per_m2": 8.38, "asymmetry": 0.18, "isotope": "17O", "quadrupole_coupling_size_MHz": 5.19, "highest_NQR_line_MHz": 1.55}, "O9": {"Vzz_1e21_V_per_m2": 11.3, "asymmetry": 0.73, "isotope": "17O", "quadrupole_coupling_size_MHz": 6.97, "highest_NQR_line_MHz": 1.93}, "O10": {"Vzz_1e21_V_per_m2": 11.4, "asymmetry": 0.67, "isotope": "17O", "quadrupole_coupling_size_MHz": 7.06, "highest_NQR_line_MHz": 1.97}, "O11": {"Vzz_1e21_V_per_m2": 8.11, "asymmetry": 0.2, "isotope": "17O", "quadrupole_coupling_size_MHz": 5.02, "highest_NQR_line_MHz": 1.49}, "O12": {"Vzz_1e21_V_per_m2": 10.8, "asymmetry": 0.73, "isotope": "17O", "quadrupole_coupling_size_MHz": 6.66, "highest_NQR_line_MHz": 1.84}, "O13": {"Vzz_1e21_V_per_m2": 8.2, "asymmetry": 0.2, "isotope": "17O", "quadrupole_coupling_size_MHz": 5.07, "highest_NQR_line_MHz": 1.51}, "O14": {"Vzz_1e21_V_per_m2": 9.96, "asymmetry": 0.82, "isotope": "17O", "quadrupole_coupling_size_MHz": 6.16, "highest_NQR_line_MHz": 1.68}, "O15": {"Vzz_1e21_V_per_m2": 8.25, "asymmetry": 0.17, "isotope": "17O", "quadrupole_coupling_size_MHz": 5.11, "highest_NQR_line_MHz": 1.52}, "O16": {"Vzz_1e21_V_per_m2": 11.3, "asymmetry": 0.7, "isotope": "17O", "quadrupole_coupling_size_MHz": 7.0, "highest_NQR_line_MHz": 1.95}}}, "ground_state": {"method": "r²SCAN", "program": "dft", "energy_above_hull_meV_per_atom": 6, "magnetic_order": "none"}, "notes_on_the_results": {"notes": ["Where the asymmetry is near 1, Vzz's sign and axis say little.", "The remaining notes are on the crystal's structure and ground state.", "The crystal lies 6 meV per atom above another structure of this formula, a measured one (COD 1008175) in space group Fdd2."]}, "run_times": {"this_property": ["r²SCAN single point with electric field gradients (64 atoms, 50 k-points): 53 s on 16 vCPUs (Intel Xeon)."]}}